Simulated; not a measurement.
{"formula": "NiAu8", "space_group": "I4/mmm", "property": "magnetic ground state among collinear orders", "method": {"name": "r²SCAN", "program": "dft", "known_error": "On metals of V to Ni other than oxides and halides in our tests, it told rightly whether a magnet has a net moment or is an antiferromagnet in 82 of 96, made strong magnets' net moments 14% too large on average, and gave moments to 13 of 22 that have no magnetic order. Its competing phases and elements may have used any of our builds. Put on one zero, their energies agreed within 0.13 meV per atom in nine of ten, but about one magnetic run in fifty ended in another state."}, "notes": ["The moments are spins alone, and a site's is that within a sphere whose radius is about 0.4 of its atom's shortest bond.", "The values leave out spin–orbit coupling.", "Plain r²SCAN's moments in the antiferromagnetic metals that we tested were about right where the measured ones are large, but 1 to 2 μB too high where those are about 2 μB or less. Plain r²SCAN also gives moments, small or large, to many metals that have no magnetic order."], "caution": "Some of these results are doubtful; see the notes after them.", "values": {"magnetic_order": "antiferromagnetic", "kind_of_order_is_decided_in_this_method": false, "net_moment_μB_per_formula_unit": 0.0, "site_moments_μB": {"Ni": [0.26, -0.26]}}, "structure": {"cell": {"a": 8.756, "c": 3.943}, "sites": [["Ni", "2a", 0, 0, 0], ["Au", "8h", 0.3394, 0.3394, 0], ["Au", "8i", 0.3287, 0, 0]], "relaxed_in": "r²SCAN", "starting_structure": "a calculated one from the Open Quantum Materials Database"}, "ground_state": {"method": "r²SCAN", "program": "dft", "energy_above_hull_meV_per_atom": 46}, "notes_on_the_results": {"notes": ["The magnetic order is undecided, since the lowest states are too close to rank with confidence. The values are for one of them. Spins are opposed in all of the Ni–Ni pairs at 3.94 Å. The spins form alternating (101) layers, 3.6 Å apart. Only some starts reach its moments, and DFT often gives such a metal moments that the real one lacks, so this one's may not be real.", "This is the lowest state found from six collinear starts. With the full k-points, and relaxed only where that promised a gain, this state lies 0.4 meV per Ni below the state without moments. Relaxing this order promised next to no gain, so its structure is the one to which the parallel start relaxed."]}}